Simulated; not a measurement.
{"formula": "Sr4ZnIr3O12", "space_group": "P-1", "property": "electric field gradients and quadrupole couplings", "method": {"name": "r²SCAN", "program": "dft", "known_error": "These runs use the DFT code's usual PAW data, as the ground state did."}, "notes": ["The gradients are for atoms at rest. Vzz is the tensor's principal value of largest size. A coupling is the size of eQVzz/h, for the isotope's tabulated quadrupole moment Q (Stone, IAEA, INDC(NDS)-0833, 2021). A site's number counts its element's sites in the structure's order.", "Spin–orbit coupling is left out, which can move the gradients at and beside Ir. In our tests it moved some heavy elements' by next to nothing, and Bi's in Bi₂Se₃ by over half.", "The gradients are those of the magnetic state, whose order, uneven filling of the orbitals or slight distortion can give a site a gradient or an asymmetry that the structure's symmetry forbids. Where it makes a site's atoms differ, the largest is given. An NQR line leaves out the hyperfine field of that order, which would split it.", "The gradient at Ir depends on how its open d shell is filled, which spin–orbit coupling, left out here, can change. In our tests on four salts of Fe with nearly degenerate d orbitals, the splittings were mostly 1.6 to 3 times too large.", "The remaining notes are on the crystal's structure and ground state.", "Without a U, r²SCAN can turn an insulating oxide or halide with moments into a metal.", "The magnetic orders were compared without spin–orbit coupling, which is strong on Ir, and can change which is lowest.", "r²SCAN can give a metal moments that are too large, or that the real one lacks, and can choose the wrong order."], "caution": "Some of these results are doubtful; see the notes after them.", "values": {"sites": {"Sr1": {"Vzz_1e21_V_per_m2": 5.2, "asymmetry": 0.1, "isotope": "87Sr", "quadrupole_coupling_size_MHz": 38.3, "highest_NQR_line_MHz": 6.38}, "Sr2": {"Vzz_1e21_V_per_m2": 5.96, "asymmetry": 0.23, "isotope": "87Sr", "quadrupole_coupling_size_MHz": 44.0, "highest_NQR_line_MHz": 7.3}, "Zn": {"Vzz_1e21_V_per_m2": 0.59, "asymmetry": 0.85, "isotope": "67Zn", "quadrupole_coupling_size_MHz": 1.73, "highest_NQR_line_MHz": 0.469}, "Ir1": {"Vzz_1e21_V_per_m2": -9.4, "asymmetry": 0.15, "Vzz_axis": "at 19° to its shortest bond (to O)", "isotope": "191Ir", "quadrupole_coupling_size_MHz": 185, "highest_NQR_line_MHz": 93.1}, "Ir2": {"Vzz_1e21_V_per_m2": 15.0, "asymmetry": 0.15, "Vzz_axis": "towards a neighbouring O", "isotope": "191Ir", "quadrupole_coupling_size_MHz": 296, "highest_NQR_line_MHz": 148}, "Ir3": {"Vzz_1e21_V_per_m2": 11.7, "asymmetry": 0.29, "Vzz_axis": "towards a neighbouring O", "isotope": "191Ir", "quadrupole_coupling_size_MHz": 231, "highest_NQR_line_MHz": 117}, "O1": {"Vzz_1e21_V_per_m2": 7.62, "asymmetry": 0.1, "isotope": "17O", "quadrupole_coupling_size_MHz": 4.71, "highest_NQR_line_MHz": 1.41}, "O2": {"Vzz_1e21_V_per_m2": 13.9, "asymmetry": 0.04, "isotope": "17O", "quadrupole_coupling_size_MHz": 8.6, "highest_NQR_line_MHz": 2.58}, "O3": {"Vzz_1e21_V_per_m2": 9.53, "asymmetry": 0.11, "isotope": "17O", "quadrupole_coupling_size_MHz": 5.9, "highest_NQR_line_MHz": 1.77}, "O4": {"Vzz_1e21_V_per_m2": 9.28, "asymmetry": 0.06, "isotope": "17O", "quadrupole_coupling_size_MHz": 5.74, "highest_NQR_line_MHz": 1.72}, "O5": {"Vzz_1e21_V_per_m2": 13.9, "asymmetry": 0.07, "isotope": "17O", "quadrupole_coupling_size_MHz": 8.61, "highest_NQR_line_MHz": 2.58}, "O6": {"Vzz_1e21_V_per_m2": 13.2, "asymmetry": 0.08, "isotope": "17O", "quadrupole_coupling_size_MHz": 8.15, "highest_NQR_line_MHz": 2.44}}}, "structure": {"cell": {"a": 5.622, "b": 5.577, "c": 7.848, "alpha": 89.3, "beta": 89.86, "gamma": 89.95}, "sites": [["Sr", "2i", 0.0052, 0.5235, 0.7591], ["Sr", "2i", 0.5028, 0.0203, 0.7591], ["Zn", "1a", 0, 0, 0], ["Ir", "1b", 0, 0, 0.5], ["Ir", "1e", 0.5, 0.5, 0], ["Ir", "1h", 0.5, 0.5, 0.5], ["O", "2i", 0.0494, 0.0045, 0.2583], ["O", "2i", 0.1943, 0.3038, 0.525], ["O", "2i", 0.2426, 0.2716, 0.9748], ["O", "2i", 0.2737, 0.7593, 0.9718], ["O", "2i", 0.3024, 0.8057, 0.5294], ["O", "2i", 0.439, 0.508, 0.2486]], "relaxed_in": "r²SCAN", "starting_structure": "a calculated one from the Materials Project"}, "ground_state": {"method": "r²SCAN", "program": "dft", "energy_above_hull_meV_per_atom": 25, "magnetic_order": "ferromagnetic"}, "notes_on_the_results": {"notes": ["By Löwdin's projections in the DFT code, Ir1's d orbitals hold 6.83 electrons, and dxy + dx²−y² − (dxz + dyz)/2 − dz² is +0.26, with z along the axis of Vzz; Ir2's d orbitals hold 6.72 electrons, and dxy + dx²−y² − (dxz + dyz)/2 − dz² is −0.11, with z along the axis of Vzz; Ir3's d orbitals hold 7.06 electrons, and dxy + dx²−y² − (dxz + dyz)/2 − dz² is +0.19, with z along the axis of Vzz. These counts move charge from anions to cations, so they compare only between sites with like neighbours, and to about 0.03 electron. A positive imbalance makes Vzz more positive, but uneven p orbitals, which aren't counted, often outweigh it.", "The gradient at Ir1, Ir2 and Ir3 is less sure than the known error says.", "At Sr1, Sr2, Zn, O1, O2, O3, O4, O5 and O6, a coarser mesh of k-points may change the gradient by up to a quarter, or by 0.04 × 10²¹ V/m² where it is small.", "Where the asymmetry is near 1, Vzz's sign and axis say little.", "The remaining notes are on the crystal's structure and ground state.", "Spin–orbit coupling takes the ground state's density of states at the Fermi level from 0.15 to 0.36 per eV per atom."]}, "run_times": {"this_property": ["r²SCAN single point with electric field gradients (20 atoms, 768 k-points, spin-polarised): 3.4 min on 16 vCPUs (Intel Xeon).", "r²SCAN single point with electric field gradients on a coarser k-mesh as a check (20 atoms, 350 k-points, spin-polarised): 1.8 min on 16 vCPUs (Intel Xeon).", "r²SCAN single point (20 atoms, 392 k-points, spin-polarised): 2.2 min on 16 vCPUs (AMD EPYC).", "Together these used 2.0 vCPU-hours."]}}